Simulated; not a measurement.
{"formula": "Mg3HfIn4", "space_group": "I4/mmm", "property": "relaxed structure and formation energy", "method": {"name": "r²SCAN", "program": "dft", "known_error": "On alloys and other crystals with few anions or none in our tests, it missed measured formation enthalpies by 0.05 eV per atom and volumes by 1.5% on average. Its competing phases and elements may have used any of our builds. Put on one zero, their energies agreed within 0.13 meV per atom in nine of ten, but about one magnetic run in fifty ended in another state."}, "notes": ["The values with spin–orbit coupling rest on a further run, with no atom moved. All the others leave it out.", "The hull is built from a list of measured and predicted phases of these elements, in the same method. Most of those were relaxed by a learned potential and then loosely by DFT, which in a few left the potential's cell as it was.", "In our tests the cohesive energies of 22 transition metals missed by 0.4 eV per atom on average, and a compound carries its elements' errors in proportion.", "The states at the Fermi level are averaged over about 0.1 eV.", "A label such as Mg1 counts that element's sites, in the structure's order.", "The formation energy is relative to hcp Mg, hcp Hf and tetragonal In.", "Our list of phases has no other structure of this formula, so none was compared."], "values": {"formation_energy_eV_per_atom": -0.128, "energy_above_hull_meV_per_atom": 55, "cohesive_energy_eV_per_atom": 2.76, "band_gap_eV": 0.0, "states_at_fermi_level_per_eV_per_atom": 0.4, "unenhanced_sommerfeld_coefficient_mJ_per_K2_per_mol_of_atoms": 0.93, "density_g_per_cm3": 6.73, "volume_Å3_per_atom": 21.93, "magnetic_order": "none", "formation_energy_with_spin_orbit_eV_per_atom": -0.131, "band_gap_with_spin_orbit_eV": 0.0, "states_at_fermi_level_with_spin_orbit_per_eV_per_atom": 0.4, "dimensions_of_bonding": 3, "is_polar": false, "nearest_neighbours_Å": {"Hf–In": 3.11, "Mg–In": 3.11}, "neighbours": {"Mg1": "8 In at 3.11 Å and 4 Hf at 3.17 Å [cuboctahedron]", "Mg2": "8 In (4 at 3.12 and 4 at 3.18 Å) and 4 Mg at 3.17 Å [cuboctahedron]", "Hf": "8 In at 3.11 Å and 4 Mg at 3.17 Å [cuboctahedron]", "In": "6 Mg (2 at 3.11, 2 at 3.12 and 2 at 3.18 Å), 2 Hf at 3.11 Å and 4 In at 3.17 Å [cuboctahedron]"}, "lowest_mixture_of_other_formulas": [{"formula": "Mg2In", "space_group": "P-62m", "share_of_atoms": 0.562, "formation_energy_eV_per_atom": -0.13, "structure_is_from": "the Materials Project"}, {"formula": "Hf2In5", "space_group": "P4/mbm", "share_of_atoms": 0.438, "formation_energy_eV_per_atom": -0.251, "structure_is_from": "the Materials Project"}], "energy_above_that_mixture_meV_per_atom": 55}, "structure": {"cell": {"a": 4.486, "c": 17.437}, "sites": [["Mg", "2a", 0, 0, 0], ["Mg", "4e", 0, 0, 0.2525], ["Hf", "2b", 0, 0, 0.5], ["In", "8g", 0, 0.5, 0.1233]], "relaxed_in": "r²SCAN", "before_relaxation": {"source": "a calculated one from the Alexandria database", "space_group": "C2/m", "cell": {"a": 6.52, "b": 6.52, "c": 9.066, "beta": 110.07}, "sites": [["Mg", "2a", 0, 0, 0], ["Mg", "4i", 0.253, 0, 0.505], ["Hf", "2b", 0, 0.5, 0], ["In", "8j", 0.1296, 0.2507, 0.7533]]}}, "notes_on_the_results": {"notes": ["DFT reaches this structure both by itself and after a learned potential has taken the relaxation's first steps. No distortion of lower symmetry was looked for, except any that an order of spins or orbitals brings, so the crystal may be unstable against one.", "The crystal's relaxation began in space group C2/m with 8 atoms in the primitive cell, and ended within 0.03 Å of the higher symmetry of space group I4/mmm.", "No lower state came from starting with parallel or opposed spins."]}, "run_times": {"relaxation_and_ground_state": ["The learned potential PET-MAD, first guess at the structure, which DFT may not use (8 atoms): 11 s on 4 vCPUs (AMD EPYC).", "r²SCAN single point, 7 runs (8 atoms): from 11 s (48 k-points, spin-polarised) to 25 s (192 k-points, spin-polarised, light settings) on 4 vCPUs (AMD EPYC), summing to 1.7 min.", "r²SCAN single point, 3 runs (16 atoms, 96 k-points, spin-polarised, light settings): 12 to 14 s each on 16 vCPUs (AMD EPYC), summing to 39 s.", "r²SCAN relaxation, 2 runs (8 atoms): 15 s (243 k-points, 7 steps) and 24 s (576 k-points, 6 steps) on 16 vCPUs (AMD EPYC).", "r²SCAN relaxation (8 atoms, 96 k-points, 6 steps): 17 s on 4 vCPUs (AMD EPYC).", "r²SCAN single point with band energies (8 atoms, 243 k-points, bands at 338 k-points): 12 s on 16 vCPUs (AMD EPYC).", "r²SCAN single point with density of states (8 atoms, 147 k-points, 1,176-point k-mesh for the density of states): 9 s on 16 vCPUs (AMD EPYC).", "r²SCAN+SOC single point with density of states (8 atoms, 147 k-points, 1,176-point k-mesh for the density of states): 39 s on 16 vCPUs (AMD EPYC).", "Together these used 45 vCPU-minutes."]}}